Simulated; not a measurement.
{"formula": "Ca2NiAl4Ge2", "space_group": "I4/mmm", "property": "Bader charges", "method": {"name": "r²SCAN, with Bader's analysis of the density", "program": "our DFT code", "known_error": "In our tests on over 100 crystals, our DFT code's and VASP's mean charges of an element differed by 0.01 e in the median, and by about 0.3 e at most, in perchlorates, where our DFT code's match a calculation with all the electrons."}, "notes": ["A Bader charge is not an oxidation state: in a salt it's usually smaller, and in an alloy it also counts how the atoms share the space.", "Our own script averages the atoms' charges, and gives any maximum of the density on a bond between two like atoms of a non-metal or metalloid to those atoms.", "Electrons between the atoms, as in an electride, count as an atom's unless the density has a maximum there."], "values": {"mean_charges_e": {"Ca": 1.32, "Ni": -4.06, "Al": 1.55, "Ge": -2.38}, "mean_basin_volumes_Å3": {"Ca": 14.5, "Ni": 31.6, "Al": 9.2, "Ge": 36.5}}, "structure": {"cell": {"a": 4.144, "c": 19.832}, "sites": [["Ca", "4e", 0, 0, 0.1865], ["Ni", "2a", 0, 0, 0], ["Al", "8g", 0, 0.5, 0.0657], ["Ge", "4e", 0, 0, 0.3467]], "relaxed_in": "r²SCAN", "starting_structure": "a calculated one, made by putting other elements into a structure from the Materials Project or the Crystallography Open Database and relaxing it with the learned potential PET-OMat"}, "ground_state": {"method": "r²SCAN", "program": "our DFT code", "energy_above_hull_meV_per_atom": 0, "magnetic_order": "none"}, "run_times": {"this_property": ["Our DFT code, r²SCAN single point with Bader charges (9 atoms, 576 k-points): 21 s on 4 vCPUs (AMD EPYC)."]}}